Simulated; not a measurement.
{"series": "Ions by the loss of NH2 from M(NH2)(NMe2), in the gas", "what_changes": "the central atom, M", "about": "These values are gathered from the members' own records, and the series may have further members that aren't given here. A pair of members is compared in the methods that have both. The methods disagree on it if two put it in opposite orders, each by more than any stated margin, and it's otherwise too close to tell if one is within that margin. Signs are counted likewise. A percentage is null where the mean size is within the margin. Agreement between methods doesn't show that they're right.", "quantities": [{"quantity": "the threshold at 0 K of dissociative attachment, with the electron on what is lost, in eV", "methods_and_checks": ["A threshold is the least energy that an electron has to bring for the parts at rest, with no barrier or resonance calculated, and a negative one means that the step gives out energy. Single points in PySCF, in a triple-zeta basis with diffuse functions (quadruple zeta for CCSD(T)), on ωB97X-D3(BJ) structures, with a shared spin–orbit shift and, unless the value is vertical, zero-point energy. A member may never have been made. Each ion has the lowest form that any start reached. Other isomers weren't searched for, and may lie lower. Thresholds of attachment aren't checked against measurements."], "members": [{"member": "e⁻ + Ti(NH2)(NMe2) → Ti(NMe2) + NH2⁻", "note": "Ti(NH2)(NMe2) keeps 1 imaginary mode, of up to 124i cm⁻¹, which pushing the atoms that way didn't remove. The doublet of Ti(NMe2) lies too close to its quartet to be sure of its spin.", "ωB97M-V": 3.38, "PBE0-D3(BJ)": 3.43, "r²SCAN-D4": 3.48, "B2GP-PLYP-D3(BJ)": 3.46, "CCSD(T)": 3.52}, {"member": "e⁻ + Zr(NH2)(NMe2) → Zr(NMe2) + NH2⁻", "note": "The methods disagree on the spin of Zr(NH2)(NMe2): the triplet is lower in PBE0-D3(BJ) and r²SCAN-D4, by up to 0.04 eV. The relaxed Zr(NH2)(NMe2) is taken as the singlet in every method. The methods disagree on the spin of Zr(NMe2): the quartet is lower in r²SCAN-D4, by up to 0.06 eV. The relaxed Zr(NMe2) is taken as the doublet in every method. Its own record has more doubts.", "ωB97M-V": 3.58, "PBE0-D3(BJ)": 3.79, "r²SCAN-D4": 3.78, "B2GP-PLYP-D3(BJ)": 3.6, "CCSD(T)": 3.48}, {"member": "e⁻ + Hf(NH2)(NMe2) → Hf(NMe2) + NH2⁻", "ωB97M-V": 3.74, "PBE0-D3(BJ)": 3.79, "r²SCAN-D4": 3.64, "B2GP-PLYP-D3(BJ)": 3.82, "CCSD(T)": 3.75}, {"member": "e⁻ + Si(NH2)(NMe2) → Si(NMe2) + NH2⁻", "ωB97M-V": 3.61, "PBE0-D3(BJ)": 3.52, "r²SCAN-D4": 3.44, "B2GP-PLYP-D3(BJ)": 3.5, "CCSD(T)": 3.46}], "agreement": {"margin": 0.05, "all methods": {"on_each_member's_sign": {"agree": 4, "disagree": 0}, "on_each_pair's_order": {"agree": 2, "disagree": 2, "too_close_to_tell": 2}}, "PBE0-D3(BJ) against ωB97M-V": {"on_each_member's_sign": {"agree": 4, "disagree": 0}, "on_each_pair's_order": {"agree": 4, "disagree": 0, "too_close_to_tell": 2}, "mean_difference": 0.055, "mean_absolute_difference_as_percent_of_the_mean_size": 2.8, "mean_absolute_difference_in_changes_between_members_as_percent_of_their_mean_size": 81.1}, "r²SCAN-D4 against ωB97M-V": {"on_each_member's_sign": {"agree": 4, "disagree": 0}, "on_each_pair's_order": {"agree": 3, "disagree": 1, "too_close_to_tell": 2}, "mean_difference": 0.0075, "mean_absolute_difference_as_percent_of_the_mean_size": 4.0, "mean_absolute_difference_in_changes_between_members_as_percent_of_their_mean_size": 118.0}, "B2GP-PLYP-D3(BJ) against ωB97M-V": {"on_each_member's_sign": {"agree": 4, "disagree": 0}, "on_each_pair's_order": {"agree": 4, "disagree": 0, "too_close_to_tell": 2}, "mean_difference": 0.0175, "mean_absolute_difference_as_percent_of_the_mean_size": 2.0, "mean_absolute_difference_in_changes_between_members_as_percent_of_their_mean_size": 56.8}, "CCSD(T) against ωB97M-V": {"on_each_member's_sign": {"agree": 4, "disagree": 0}, "on_each_pair's_order": {"agree": 3, "disagree": 1, "too_close_to_tell": 2}, "mean_difference": -0.025, "mean_absolute_difference_as_percent_of_the_mean_size": 2.8, "mean_absolute_difference_in_changes_between_members_as_percent_of_their_mean_size": 88.3}}}, {"quantity": "the threshold at 0 K of dissociative ionisation, in eV", "methods_and_checks": ["A threshold is the least energy that an electron has to bring for the parts at rest, with no barrier or resonance calculated, and a negative one means that the step gives out energy. Single points in PySCF, in a triple-zeta basis with diffuse functions (quadruple zeta for CCSD(T)), on ωB97X-D3(BJ) structures, with a shared spin–orbit shift and, unless the value is vertical, zero-point energy. A member may never have been made. Each ion has the lowest form that any start reached. Other isomers weren't searched for, and may lie lower. The check that follows covers only the members that are marked as within it. On 16 measured thresholds of dissociative ionisation (of halomethanes, three hydrides and three carbonyls), ωB97M-V is off by a mean of 0.25 eV (2.1%), which passes the limit of 3% that was set beforehand, as do its trends."], "members": [{"member": "e⁻ + Ti(NH2)(NMe2) → Ti(NMe2)⁺ + NH2 + 2 e⁻", "note": "Ti(NH2)(NMe2) keeps 1 imaginary mode, of up to 124i cm⁻¹, which pushing the atoms that way didn't remove. In B2GP-PLYP-D3(BJ), Ti(NMe2)⁺ slid away from the electronic state that it started in.", "ωB97M-V": 9.86, "PBE0-D3(BJ)": 9.86, "r²SCAN-D4": 9.87, "B2GP-PLYP-D3(BJ)": 9.99, "CCSD(T)": 10.16}, {"member": "e⁻ + Zr(NH2)(NMe2) → Zr(NMe2)⁺ (rearranged) + NH2 + 2 e⁻", "note": "Zr(NMe2)⁺ has 1 new Zr–C contact at a bonding distance (2.59 Å) and 1 new Zr–H contact at a bonding distance (2.32 Å). So this value isn't comparable with an intact ion's. The methods disagree on the spin of Zr(NH2)(NMe2): the triplet is lower in PBE0-D3(BJ) and r²SCAN-D4, by up to 0.04 eV. The relaxed Zr(NH2)(NMe2) is taken as the singlet in every method. In ωB97M-V, Zr(NH2)(NMe2) is a mixture of spins (⟨S²⟩ is 0.56, against 0.00 for a pure singlet), and no energy is corrected for that.", "ωB97M-V": 9.99, "PBE0-D3(BJ)": 9.83, "r²SCAN-D4": 9.79, "B2GP-PLYP-D3(BJ)": 9.9, "CCSD(T)": 10.08}, {"member": "e⁻ + Hf(NH2)(NMe2) → Hf(NMe2)⁺ + NH2 + 2 e⁻", "note": "In the reference determinant of CCSD(T), Hf(NMe2)⁺ is a mixture of spins (⟨S²⟩ is 0.42, against 0.00 for a pure singlet), which makes CCSD(T) less sure.", "ωB97M-V": 10.31, "PBE0-D3(BJ)": 10.23, "r²SCAN-D4": 10.05, "B2GP-PLYP-D3(BJ)": 10.26, "CCSD(T)": 10.4}, {"member": "e⁻ + Si(NH2)(NMe2) → Si(NMe2)⁺ + NH2 + 2 e⁻", "ωB97M-V": 10.51, "PBE0-D3(BJ)": 10.6, "r²SCAN-D4": 10.56, "B2GP-PLYP-D3(BJ)": 10.49, "CCSD(T)": 10.59}], "agreement": {"margin": 0.05, "all methods": {"on_each_member's_sign": {"agree": 4, "disagree": 0}, "on_each_pair's_order": {"agree": 5, "disagree": 1}}, "PBE0-D3(BJ) against ωB97M-V": {"on_each_member's_sign": {"agree": 4, "disagree": 0}, "on_each_pair's_order": {"agree": 5, "disagree": 0, "too_close_to_tell": 1}, "mean_difference": -0.0375, "mean_absolute_difference_as_percent_of_the_mean_size": 0.8, "mean_absolute_difference_in_changes_between_members_as_percent_of_their_mean_size": 36.6}, "r²SCAN-D4 against ωB97M-V": {"on_each_member's_sign": {"agree": 4, "disagree": 0}, "on_each_pair's_order": {"agree": 5, "disagree": 1}, "mean_difference": -0.1, "mean_absolute_difference_as_percent_of_the_mean_size": 1.3, "mean_absolute_difference_in_changes_between_members_as_percent_of_their_mean_size": 50.2}, "B2GP-PLYP-D3(BJ) against ωB97M-V": {"on_each_member's_sign": {"agree": 4, "disagree": 0}, "on_each_pair's_order": {"agree": 5, "disagree": 1}, "mean_difference": -0.0075, "mean_absolute_difference_as_percent_of_the_mean_size": 0.7, "mean_absolute_difference_in_changes_between_members_as_percent_of_their_mean_size": 30.4}, "CCSD(T) against ωB97M-V": {"on_each_member's_sign": {"agree": 4, "disagree": 0}, "on_each_pair's_order": {"agree": 5, "disagree": 1}, "mean_difference": 0.14, "mean_absolute_difference_as_percent_of_the_mean_size": 1.4, "mean_absolute_difference_in_changes_between_members_as_percent_of_their_mean_size": 29.1}}}, {"quantity": "the threshold at 0 K of dissociative attachment, with the electron on what remains, in eV", "methods_and_checks": ["A threshold is the least energy that an electron has to bring for the parts at rest, with no barrier or resonance calculated, and a negative one means that the step gives out energy. Single points in PySCF, in a triple-zeta basis with diffuse functions (quadruple zeta for CCSD(T)), on ωB97X-D3(BJ) structures, with a shared spin–orbit shift and, unless the value is vertical, zero-point energy. A member may never have been made. Each ion has the lowest form that any start reached. Other isomers weren't searched for, and may lie lower. Thresholds of attachment aren't checked against measurements."], "members": [{"member": "e⁻ + Ti(NH2)(NMe2) → Ti(NMe2)⁻ + NH2", "note": "Ti(NH2)(NMe2) keeps 1 imaginary mode, of up to 124i cm⁻¹, which pushing the atoms that way didn't remove.", "ωB97M-V": 3.28, "PBE0-D3(BJ)": 3.4, "r²SCAN-D4": 3.53, "B2GP-PLYP-D3(BJ)": 3.42, "CCSD(T)": 3.38}, {"member": "e⁻ + Zr(NH2)(NMe2) → Zr(NMe2)⁻ + NH2", "note": "The methods disagree on the spin of Zr(NH2)(NMe2): the triplet is lower in PBE0-D3(BJ) and r²SCAN-D4, by up to 0.04 eV. The relaxed Zr(NH2)(NMe2) is taken as the singlet in every method. In ωB97M-V, Zr(NH2)(NMe2) is a mixture of spins (⟨S²⟩ is 0.56, against 0.00 for a pure singlet), and no energy is corrected for that. Its own record has more doubts.", "ωB97M-V": 3.83, "PBE0-D3(BJ)": 3.77, "r²SCAN-D4": 3.72, "B2GP-PLYP-D3(BJ)": 3.92, "CCSD(T)": 3.79}, {"member": "e⁻ + Si(NH2)(NMe2) → Si(NMe2)⁻ + NH2", "note": "The singlet of Si(NMe2)⁻ lies too close to its triplet to be sure of its spin.", "ωB97M-V": 4.22, "PBE0-D3(BJ)": 3.83, "r²SCAN-D4": 3.68, "B2GP-PLYP-D3(BJ)": 4.07, "CCSD(T)": 4.05}], "agreement": {"margin": 0.05, "all methods": {"on_each_member's_sign": {"agree": 3, "disagree": 0}, "on_each_pair's_order": {"agree": 2, "disagree": 0, "too_close_to_tell": 1}}, "PBE0-D3(BJ) against ωB97M-V": {"on_each_member's_sign": {"agree": 3, "disagree": 0}, "on_each_pair's_order": {"agree": 3, "disagree": 0}, "mean_difference": -0.11, "mean_absolute_difference_as_percent_of_the_mean_size": 5.0, "mean_absolute_difference_in_changes_between_members_as_percent_of_their_mean_size": 54.3}, "r²SCAN-D4 against ωB97M-V": {"on_each_member's_sign": {"agree": 3, "disagree": 0}, "on_each_pair's_order": {"agree": 2, "disagree": 0, "too_close_to_tell": 1}, "mean_difference": -0.133, "mean_absolute_difference_as_percent_of_the_mean_size": 7.9, "mean_absolute_difference_in_changes_between_members_as_percent_of_their_mean_size": 84.0}, "B2GP-PLYP-D3(BJ) against ωB97M-V": {"on_each_member's_sign": {"agree": 3, "disagree": 0}, "on_each_pair's_order": {"agree": 3, "disagree": 0}, "mean_difference": 0.0267, "mean_absolute_difference_as_percent_of_the_mean_size": 3.4, "mean_absolute_difference_in_changes_between_members_as_percent_of_their_mean_size": 30.9}, "CCSD(T) against ωB97M-V": {"on_each_member's_sign": {"agree": 3, "disagree": 0}, "on_each_pair's_order": {"agree": 3, "disagree": 0}, "mean_difference": -0.0367, "mean_absolute_difference_as_percent_of_the_mean_size": 2.7, "mean_absolute_difference_in_changes_between_members_as_percent_of_their_mean_size": 28.7}}}]}